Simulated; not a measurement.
{"formula": "Hg2InCl", "space_group": "Cmcm", "property": "Bader charges", "method": {"name": "r²SCAN+rVV10, with Bader's analysis of the density", "program": "our DFT code", "known_error": "In our tests on over 100 crystals, our DFT code's and VASP's mean charges of an element differed by 0.01 e in the median, and by about 0.3 e at most, in perchlorates, where our DFT code's match a calculation with all the electrons."}, "notes": ["A Bader charge is not an oxidation state: in a salt it's usually smaller, and in an alloy it also counts how the atoms share the space.", "Our own script averages the atoms' charges, and gives any maximum of the density on a bond between two like atoms of a non-metal or metalloid to those atoms.", "Electrons between the atoms, as in an electride, count as an atom's unless the density has a maximum there.", "The values leave out spin–orbit coupling."], "structure": {"cell": {"a": 4.189, "b": 23.169, "c": 4.405}, "sites": [["Hg", "4c", 0, 0.0605, 0.25], ["Hg", "4c", 0, 0.4408, 0.25], ["In", "4c", 0, 0.8255, 0.25], ["Cl", "4c", 0, 0.7045, 0.25]], "relaxed_in": "r²SCAN+rVV10", "starting_structure": "a calculated one from the Alexandria database"}, "values": {"mean_charges_e": {"Hg": -0.03, "In": 0.79, "Cl": -0.73}, "mean_basin_volumes_Å3": {"Hg": 26.9, "In": 24.5, "Cl": 28.5}}, "ground_state": {"method": "r²SCAN+rVV10", "program": "our DFT code", "energy_above_hull_meV_per_atom": 27, "magnetic_order": "none"}, "run_times": {"this_property": ["Our DFT code, r²SCAN+rVV10 single point with Bader charges (8 atoms, 480 k-points): 7 s on 16 vCPUs (AMD EPYC)."]}}